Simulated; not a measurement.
{"material": "amorphous Ti₇₀Te₃₀ oxide", "family": "optical oxide films and glasses", "design": {"base": "Ti", "second": "Te", "second_percent": 30, "third": null, "third_percent": 0, "fourth": null, "fourth_percent": 0}, "nominal_atomic_percent": {"O": 66.67, "Te": 10.0, "Ti": 23.33}, "method": "One cell of this glass, which learned potentials quenched from the melt and DFT then relaxed. One cell's values scatter about the glass's. Springs kept the hot anions from pairing. So fast a quench leaves more disorder than a real glass has, and the composition may really crystallise or unmix. VASP then calculated the cells in r²SCAN+rVV10 at one k-point, without spin. A cell counts as relaxed if no force is over 0.15 eV/Å. A learned potential proposes how the ions follow a strain or a field, and directions in which it slides are pinned. That can leave one cell's modulus a fifth too high. The moduli are Voigt's averages, an upper bound. Neighbours are counted within 1.32 times the cation's usual distance to its three nearest anions, and their means are over the cations. The mean bond length averages each kind of bond's median. The formation energy is from the elements' crystals and molecules, whose runs had their own cutoff and k-meshes, with no correction. The electrons' responses are plain r²SCAN's. The spectrum is of independent electrons on a finer mesh, with the empty bands raised by HSE06's shift. Tauc's line is fitted where α is 30,000 to 200,000 per cm, and no gap is given where it ends well below the cells' lowest transitions. The index is at 633 nm, from ε∞ in a finite field, with that spectrum's dispersion.", "check_against_measurements": {"summary": "Against measurements on dense films and bulk glasses of oxides and oxynitrides, this method's mean error, and its root-mean-square error in a change, were: density 1% low and 5% (45 cases); Young's modulus 18% low and 21% (29 cases); index 1% high and 3% (34 cases); dielectric constant κ 3% low and 37% (76 cases); Tauc gap 13% low and 23% (31 cases, and 1 with no value). Over amorphous materials of all sorts, they were 1% high and 2% for 50 bond lengths, and 1% high and 13% for 53 coordination numbers. No formation energy or thermal conductivity was compared.", "properties": {"density": {"bar": "met", "least_change_taken_as_resolved": "12%"}, "Young's modulus": {"bar": "missed, with an error in a change of 21% (23% among films), against a bar of 11% and 64% for predicting no change", "least_change_taken_as_resolved": "26%"}, "refractive index": {"bar": "missed, with an error in a change of 4.1% among films, against a bar of 3.5% and 19% for predicting no change", "least_change_taken_as_resolved": "7%"}, "dielectric constant κ": {"bar": "missed, with an error in a change of 37% (45% among films), against a bar of 15% and 90% for predicting no change", "least_change_taken_as_resolved": "57%"}, "Tauc gap": {"bar": "missed, with an error in a change of 23%, against a bar of 9% and 39% for predicting no change", "least_change_taken_as_resolved": "26%"}, "mean bond length": {"bar": "missed, with an error in a change of 2.7% among films, against a bar of 2% and 22% for predicting no change", "least_change_taken_as_resolved": "4%"}, "mean coordination number": {"bar": "missed, with an error in a change of 13% (15% among films), against a bar of 10% and 69% for predicting no change", "least_change_taken_as_resolved": "17%"}}}, "atoms_in_the_cell": {"O": 66, "Te": 10, "Ti": 23}, "density_g_per_cm3": 4.513, "youngs_modulus_gpa": 70.254, "mean_coordination": 5.03, "mean_bond_length_angstrom": 1.925, "formation_energy_ev_per_atom": -2.618, "bulk_modulus_gpa": 45.962, "shear_modulus_gpa": 28.209, "failures": [], "structure_from_the_learned_potential": {"cubic_cell_side_angstrom": 10.751, "positions_angstrom": {"O": [[0.495, 9.626, 10.226], [8.818, 1.033, 8.67], [5.577, 3.519, 6.484], [0.364, 10.03, 2.504], [5.134, 7.668, 9.48], [9.433, 10.716, 0.515], [3.021, 9.484, 3.164], [0.121, 4.445, 1.183], [2.925, 1.42, 3.929], [10.284, 6.941, 0.736], [8.753, 5.804, 3.07], [7.379, 9.153, 9.217], [5.662, 4.513, 2.902], [6.115, 0.88, 7.742], [8.217, 10.673, 3.374], [2.443, 9.962, 7.788], [9.518, 5.139, 9.203], [9.954, 9.227, 4.864], [1.445, 1.672, 1.6], [10.237, 0.929, 5.85], [5.26, 1.09, 4.991], [4.422, 8.352, 1.125], [1.291, 6.14, 2.971], [1.867, 5.049, 5.72], [1.271, 2.404, 5.835], [8.142, 9.807, 6.714], [5.697, 9.459, 3.744], [2.189, 3.806, 10.395], [4.354, 2.113, 10.196], [6.502, 7.225, 2.033], [4.187, 9.331, 5.703], [7.97, 1.681, 5.465], [8.874, 8.325, 2.058], [7.514, 7.931, 4.531], [6.597, 2.114, 1.99], [9.147, 2.291, 2.229], [8.141, 3.545, 7.193], [1.17, 6.778, 9.0], [2.972, 1.663, 7.407], [10.426, 6.642, 4.974], [5.136, 5.394, 0.347], [6.172, 8.027, 6.875], [7.492, 6.925, 10.544], [1.592, 10.317, 5.385], [0.914, 8.06, 6.788], [4.504, 0.49, 1.991], [1.564, 8.14, 1.336], [3.581, 7.388, 7.39], [7.738, 4.726, 1.097], [9.9, 4.056, 4.994], [6.859, 9.867, 1.313], [7.147, 5.25, 5.128], [5.327, 10.317, 10.158], [4.832, 6.766, 4.261], [1.398, 1.508, 9.684], [0.165, 10.512, 8.002], [2.953, 4.085, 7.957], [7.202, 1.207, 10.638], [9.944, 2.416, 10.373], [8.383, 6.508, 6.896], [1.416, 3.579, 3.435], [7.297, 3.598, 9.614], [9.743, 7.911, 8.446], [6.088, 5.568, 8.353], [2.769, 8.432, 9.647], [10.442, 3.004, 7.76]], "Te": [[4.89, 6.141, 2.304], [1.112, 1.704, 3.487], [2.918, 9.508, 1.255], [3.439, 6.678, 9.175], [0.92, 8.46, 4.94], [7.477, 3.7, 2.719], [1.204, 6.05, 1.092], [2.934, 3.399, 6.168], [10.399, 6.205, 7.831], [4.251, 9.251, 7.607]], "Ti": [[6.057, 8.565, 10.751], [8.997, 3.355, 9.028], [6.84, 4.804, 6.872], [0.673, 5.019, 4.381], [6.273, 1.851, 6.196], [7.216, 0.275, 9.036], [1.358, 0.622, 6.784], [7.893, 8.282, 7.627], [5.409, 1.091, 0.491], [7.317, 9.094, 2.863], [10.436, 0.587, 9.656], [10.462, 9.125, 1.243], [6.629, 5.254, 10.098], [8.88, 10.657, 5.251], [9.628, 2.735, 6.194], [8.515, 6.552, 1.375], [8.231, 0.923, 1.638], [5.609, 8.126, 5.065], [1.068, 8.82, 8.628], [4.219, 0.09, 3.756], [8.526, 6.411, 4.812], [2.893, 2.566, 9.197], [0.811, 2.923, 0.427]]}}, "structure_relaxed_by_dft": {"cubic_cell_side_angstrom": 10.809, "positions_angstrom": {"O": [[0.478, 9.657, 10.279], [8.839, 0.971, 8.749], [5.688, 3.515, 6.524], [0.387, 10.131, 2.461], [5.17, 7.74, 9.503], [9.465, 10.78, 0.505], [3.066, 9.527, 3.162], [0.126, 4.444, 1.216], [2.913, 1.386, 3.955], [10.33, 6.952, 0.744], [8.784, 5.867, 3.087], [7.371, 9.226, 9.256], [5.737, 4.577, 2.859], [6.17, 0.872, 7.768], [8.253, 10.736, 3.384], [2.47, 9.966, 7.831], [9.597, 5.172, 9.256], [10.025, 9.26, 4.809], [1.47, 1.725, 1.625], [10.303, 0.863, 5.915], [5.309, 1.076, 5.007], [4.446, 8.42, 1.111], [1.173, 6.178, 2.998], [1.832, 5.032, 5.778], [1.251, 2.379, 5.885], [8.237, 9.803, 6.719], [5.737, 9.516, 3.735], [2.153, 3.821, 10.421], [4.345, 2.128, 10.26], [6.548, 7.273, 2.038], [4.195, 9.397, 5.694], [8.055, 1.655, 5.542], [8.932, 8.381, 2.071], [7.539, 7.994, 4.533], [6.647, 2.161, 2.018], [9.21, 2.292, 2.223], [8.282, 3.609, 7.222], [1.123, 6.847, 9.048], [2.941, 1.644, 7.457], [10.45, 6.642, 5.047], [5.192, 5.469, 0.321], [6.167, 8.139, 6.882], [7.56, 6.971, 10.591], [1.591, 10.324, 5.423], [0.835, 8.126, 6.845], [4.568, 0.525, 2.026], [1.561, 8.175, 1.376], [3.595, 7.483, 7.44], [7.813, 4.772, 1.086], [9.982, 4.003, 5.003], [6.941, 9.882, 1.289], [7.25, 5.245, 5.157], [5.358, 10.403, 10.247], [4.898, 6.803, 4.261], [1.403, 1.479, 9.767], [0.194, 10.564, 8.068], [2.917, 4.064, 8.004], [7.211, 1.25, 10.718], [9.993, 2.426, 10.414], [8.38, 6.588, 6.927], [1.464, 3.598, 3.491], [7.355, 3.648, 9.634], [9.734, 7.961, 8.512], [6.147, 5.623, 8.382], [2.761, 8.435, 9.753], [10.512, 2.897, 7.848]], "Te": [[4.952, 6.197, 2.288], [1.125, 1.74, 3.497], [2.902, 9.527, 1.272], [3.529, 6.759, 9.215], [0.919, 8.498, 5.002], [7.541, 3.753, 2.705], [1.171, 6.066, 1.129], [2.897, 3.401, 6.223], [10.443, 6.288, 7.89], [4.307, 9.325, 7.584]], "Ti": [[6.055, 8.7, 0.007], [9.066, 3.41, 9.076], [6.933, 4.816, 6.915], [0.638, 5.019, 4.425], [6.333, 1.836, 6.22], [7.213, 0.287, 9.125], [1.365, 0.583, 6.837], [7.917, 8.323, 7.682], [5.419, 1.167, 0.528], [7.372, 9.153, 2.882], [10.455, 0.583, 9.707], [10.513, 9.19, 1.243], [6.692, 5.319, 10.129], [8.942, 10.683, 5.269], [9.745, 2.688, 6.244], [8.549, 6.613, 1.372], [8.266, 0.95, 1.642], [5.635, 8.186, 5.06], [1.1, 8.856, 8.705], [4.249, 0.092, 3.777], [8.563, 6.472, 4.831], [2.855, 2.552, 9.254], [0.8, 2.932, 0.423]]}}, "run_times": ["melt and quench on the learned potential PET-MAD-S 1.6 (with VASP's single points, to correct its pressure), 6 runs (99 to 102 atoms): 6,996 to 9,046 s each on 4 vCPUs (AMD EPYC).", "r²SCAN+rVV10 relaxation in VASP, 6 runs (99 to 102 atoms): 595 to 2,815 s each on 16 vCPUs (AMD EPYC).", "r²SCAN response to a field in VASP, 4 runs (99 to 102 atoms): 1,935 to 2,440 s each on 16 vCPUs (AMD EPYC).", "r²SCAN+rVV10 force constants in VASP, 4 runs (99 to 102 atoms): 600 to 779 s each on 16 vCPUs (AMD EPYC, Intel Xeon).", "r²SCAN+rVV10 elastic constants in VASP, 6 runs (99 to 102 atoms): 1,036 to 1,884 s each on 16 vCPUs (AMD EPYC, Intel Xeon).", "HSE06 levels in VASP, 4 runs (99 to 102 atoms): 257 to 500 s each on 16 vCPUs (AMD EPYC, Intel Xeon).", "r²SCAN optical spectrum in VASP, 4 runs (99 to 102 atoms): 599 to 1,677 s each on 16 vCPUs (AMD EPYC, Intel Xeon)."]}